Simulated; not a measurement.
{"formula": "RuSi0.733Sc0.267", "space_group": "Pm-3m", "property": "random alloy", "of": {"alloy": "RuSi1-xScx", "x": 0.267}, "method": {"name": "r²SCAN on a special quasirandom cell of 60 atoms, at 0 K and without the entropy of mixing", "program": "The DFT code, and icet 4.0 for the arrangement", "known_error": "We have no test on such alloys, and in our tests on eight alloys of two metals, the mixing energy missed the measured or fitted one by 17 meV per atom on average, and by 48 in Cu–Au."}, "notes": ["Neither end member was found to have moments, and the cell was calculated without spin.", "The distances are means over each shared site's 8 nearest atoms."], "values": {"mixing_energy_meV_per_atom": -113.4, "interaction_parameter_eV_per_shared_site": -1.159, "formation_energy_eV_per_atom": -0.739, "density_g_per_cm3": 8.38, "volume_Å3_per_atom": 13.24, "volume_above_vegards_law_percent": -0.7, "mean_nearest_neighbour_distances_Å": {"Ru–Si": 2.56, "Ru–Sc": 2.66}}, "structure": {"cell": {"a": 2.981}, "sites": [["Ru", "1a", 0, 0, 0], [{"Si": 0.733, "Sc": 0.267}, "1b", 0.5, 0.5, 0.5]], "relaxed_in": "r²SCAN", "starting_structure": "one between the relaxed RuSi and ScRu, both begun in the structure of RuSi, which is a calculated one from the Materials Project"}, "ground_state": {"method": "r²SCAN", "program": "dft", "energy_above_hull_meV_per_atom": 40}, "notes_on_the_results": {"notes": ["Among measured and predicted phases the hull is of ScRu4Si3 (I4_1/amd) and Sc2Ru5Si3 (P4/mbm), and lies 153 meV per atom below the end members in this structure, from which the mixing energy is taken.", "The mixing energy takes the end members on the cell's own k-points, and would be −113.8 meV per atom with them on their usual meshes. In our tests on small cells of metals, the k-points left errors of up to 4 meV per atom in the mixing energy.", "The structure is the supercell's average, in RuSi's symmetry, and the atoms lie up to 0.20 Å from its sites. A learned potential took the relaxation's first steps, and DFT finished it.", "The formation energy is relative to hcp Ru, diamond Si and hcp Sc (ferromagnetic in r²SCAN, unlike the real metal; the moments lower that metal by about 40 meV per Sc atom)."]}, "run_times": {"this_property": ["r²SCAN single point, 16 runs: from 3 s (2 atoms, 500 k-points, spin-polarised) to 45 s (2 atoms, 4,200 k-points) on 4 vCPUs (AMD EPYC), summing to 2.4 min.", "r²SCAN single point (60 atoms, 140 k-points): 3.5 min on 16 vCPUs (AMD EPYC).", "r²SCAN relaxation, 7 runs (2 atoms): from 5 s (3,456 k-points, 4 steps) to 16 s (6,912 k-points, 4 steps) on 4 vCPUs, summing to 56 s.", "r²SCAN relaxation (60 atoms, 60 k-points, 6 steps): 4.1 min on 16 vCPUs (AMD EPYC).", "r²SCAN single point with band energies, 2 runs (2 atoms): 5 s (2,048 k-points, bands at 288 k-points) and 7 s (1,372 k-points, bands at 231 k-points) on 4 vCPUs (AMD EPYC).", "The learned potential PET-MAD, first guess at the structure, which DFT may not use (2 atoms): 11 s on 4 vCPUs (AMD EPYC).", "The learned potential PET-MAD, relaxations of the shaken end members, with the choice of their supercell (60 atoms): 25 s on 4 vCPUs (Intel Xeon).", "icet and the learned potential PET-MAD, search for a special quasirandom structure, and its relaxation to start DFT from (60 atoms): 28 s on 4 vCPUs (Intel Xeon).", "Together these used 2.3 vCPU-hours.", "Its runs, timed or not, include those on its pure end members."]}}